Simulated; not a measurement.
{"formula": "Pd3Ag2Au", "space_group": "P2_1/m", "property": "Bader charges", "method": {"name": "r²SCAN, with Bader's analysis of the density", "program": "our DFT code", "known_error": "In our tests on over 100 crystals, our DFT code's and VASP's mean charges of an element differed by 0.01 e in the median, and by about 0.3 e at most, in perchlorates, where our DFT code's match a calculation with all the electrons."}, "notes": ["A Bader charge is not an oxidation state: in a salt it's usually smaller, and in an alloy it also counts how the atoms share the space.", "Our own script averages the atoms' charges, and gives any maximum of the density on a bond between two like atoms of a non-metal or metalloid to those atoms.", "Electrons between the atoms, as in an electride, count as an atom's unless the density has a maximum there.", "The values leave out spin–orbit coupling."], "values": {"mean_charges_e": {"Pd": -0.06, "Ag": 0.19, "Au": -0.21}, "mean_basin_volumes_Å3": {"Pd": 16.0, "Ag": 15.2, "Au": 18.1}}, "structure": {"cell": {"a": 5.647, "b": 4.015, "c": 8.498, "beta": 90.5}, "sites": [["Pd", "2e", 0.1214, 0.25, 0.0825], ["Pd", "2e", 0.1253, 0.25, 0.7519], ["Pd", "2e", 0.6242, 0.25, 0.4165], ["Ag", "2e", 0.1231, 0.25, 0.4168], ["Ag", "2e", 0.6279, 0.25, 0.0846], ["Au", "2e", 0.6261, 0.25, 0.7485]], "relaxed_in": "r²SCAN", "starting_structure": "a calculated one from the Alexandria database"}, "ground_state": {"method": "r²SCAN", "program": "our DFT code", "energy_above_hull_meV_per_atom": 8, "magnetic_order": "none"}, "run_times": {"this_property": ["Our DFT code, r²SCAN single point with Bader charges (12 atoms, 432 k-points): 22 s on 16 vCPUs (AMD EPYC)."]}}